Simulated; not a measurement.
{"formula": "BaAgRhF6", "space_group": "P312", "property": "Seebeck coefficient against doping and temperature", "of": {"carriers": "electrons"}, "method": {"name": "Boltzmann equation at a constant relaxation time, on r²SCAN's bands with spin–orbit coupling", "program": "The DFT code and BoltzTraP2 26.3.1", "known_error": "In our only tests with gaps over 1 eV in r²SCAN, on three oxides and TiCoSb, whose gaps reach 2.2 eV, it fell short of all 14 measured coefficients, typically by a third."}, "notes": ["BoltzTraP2 interpolated the bands from 44 k-points that symmetry leaves distinct, and misses further points near the edges by about 1 meV.", "Each mass is that of one parabolic band with as many electrons and the same conductivity or Seebeck coefficient.", "The values without an axis are for grains of all orientations side by side.", "While one sign of carrier conducts, the coefficient depends on how the relaxation time changes with energy, and not on its length. The second set of values has scattering in proportion to the density of states, which in doped crystals missed measurements by more, nearly always falling short, and sometimes had the wrong sign.", "Doping only moves the Fermi level in the static crystal's bands, which is crude at 10²¹ per cm³. Phonon drag and polarons are left out, and whether the crystal can be so doped or so heated isn't calculated.", "The remaining notes are on the crystal's structure and ground state.", "r²SCAN puts Cu's and Ag's filled d levels too high, so such a compound's gap is typically 1 to 2 eV too narrow, and can close."], "caution": "Some of these results are doubtful; see the notes after them.", "structure": {"cell": {"a": 5.883, "c": 5.257}, "sites": [["Ag", "1a", 0, 0, 0], ["Ba", "1d", "1/3", "2/3", 0.5], ["Rh", "1e", "2/3", "1/3", 0], ["F", "6l", 0.389, 0.0548, 0.7859]], "relaxed_in": "r²SCAN", "starting_structure": "a calculated one from the Alexandria database"}, "values": {"net_doping_per_cm3": [1e+18, 1e+19, 1e+20, 1e+21], "seebeck_coefficient_microvolt_per_K": {"300 K": [-754, -555, -359, -174], "600 K": [-814, -615, -417, -218], "900 K": [-836, -637, -439, -238]}, "seebeck_coefficient_with_scattering_by_density_of_states_microvolt_per_K": {"300 K": [-643, -445, -251, -86], "600 K": [-756, -558, -360, -168], "900 K": [-803, -606, -408, -211]}, "seebeck_coefficient_by_axis_microvolt_per_K": {"a": {"300 K": [-745, -547, -350, -164], "600 K": [-804, -606, -408, -208], "900 K": [-828, -630, -431, -231]}, "c": {"300 K": [-772, -574, -378, -194], "600 K": [-829, -631, -432, -233], "900 K": [-847, -649, -450, -250]}}, "conductivity_over_relaxation_time_1e18_per_ohm_m_s": {"300 K": [0.0047, 0.047, 0.46, 4.0], "600 K": [0.0025, 0.025, 0.24, 2.2], "900 K": [0.0016, 0.016, 0.16, 1.5]}, "conductivity_over_relaxation_time_by_axis_1e18_per_ohm_m_s": {"a": {"300 K": [0.0048, 0.047, 0.46, 3.9], "600 K": [0.0023, 0.023, 0.23, 2.1], "900 K": [0.0015, 0.015, 0.14, 1.3]}, "c": {"300 K": [0.0045, 0.045, 0.45, 4.1], "600 K": [0.0028, 0.028, 0.27, 2.6], "900 K": [0.0019, 0.019, 0.19, 1.8]}}, "fermi_level_above_the_conduction_band_bottom_eV": {"300 K": [-0.16, -0.1, -0.04, 0.03], "600 K": [-0.39, -0.27, -0.15, -0.03], "900 K": [-0.64, -0.46, -0.28, -0.1]}, "conductivity_mass_in_electron_masses": {"300 K": [6.0, 6.0, 6.1, 7.1], "600 K": [11, 11, 12, 13], "900 K": [18, 18, 18, 19]}, "seebeck_mass_in_electron_masses": {"300 K": [7.5, 7.5, 7.6, 7.6], "600 K": [6.0, 6.0, 5.9, 5.6], "900 K": [4.7, 4.7, 4.7, 4.4]}, "highest_power_factor_over_relaxation_time_1e10_W_per_m_K2_s": {"300 K": 12, "600 K": 11, "900 K": 8.5}, "doping_at_that_power_factor_per_cm3": {"300 K": 1e+21, "600 K": 1e+21, "900 K": 1e+21}, "seebeck_coefficient_at_that_power_factor_microvolt_per_K": {"300 K": -177, "600 K": -218, "900 K": -238}, "gap_of_these_bands_eV": 2.52}, "ground_state": {"method": "r²SCAN", "program": "dft", "energy_above_hull_meV_per_atom": 59, "magnetic_order": "none"}, "notes_on_the_results": {"notes": ["The electrons are so heavy that they may hop rather than move in bands, which the calculation assumes.", "The bands have a gap of 2.52 eV, against a gap of 2.59 eV without spin–orbit coupling.", "Within 0.3 eV of their bottom, the conduction bands have minima at a point near k = (0.33, 0.33, 0.08) (2 valleys, in one spin–orbit branch), at a point near k = (0.33, 0.33, 0.06) (2 valleys, in one spin–orbit branch, 0.02 eV higher), at A (one valley, 0.18 eV higher), at a point near k = (0.49, 0.03, 0.26) (6 valleys, 0.19 eV higher) and further off at other points. Here k is in the reciprocal axes of the conventional cell. Valleys with a barrier of under 15 meV between them count as one. Where the coupling parts the spins, a valley that is named for a point may lie beside it.", "The highest power factor is sought among the dopings of 10¹⁷ to 10²¹ per cm³ that give the coefficient the carriers' own sign, and leave the Fermi level within 0.5 eV of the gap. At 600 and 900 K it is still rising at one of those limits."]}, "run_times": {"this_property": ["r²SCAN+SOC single point with band energies, 2 runs (9 atoms, 80 k-points): 10 s (bands at 44 k-points) and 19 s (bands at 36 k-points) on 16 vCPUs.", "BoltzTraP2, band interpolation and Boltzmann transport (9 atoms, 18 bands, 44 irreducible k-points): 13 s on 4 vCPUs (AMD EPYC).", "BoltzTraP2, band interpolation and search for valleys (9 atoms, 18 bands, 44 irreducible k-points): 5 s on 4 vCPUs (AMD EPYC).", "Together these used 8.9 vCPU-minutes."]}}